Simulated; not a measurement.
{"formula": "ErNb6Sn5", "space_group": "R-3m", "property": "Bader charges", "method": {"name": "r²SCAN, with Bader's analysis of the density", "program": "our DFT code", "known_error": "In our tests on ten compounds of lanthanides with 4f in the core, our DFT code's charge on the lanthanide was 0.03 to 0.08 e higher than VASP's, and no other element's differed by more."}, "notes": ["Sites are numbered by element in the order of the structure's list, and are given only where an element's atoms differ by 0.05 e or more.", "A Bader charge is not an oxidation state: in a salt it's usually smaller, and in an alloy it also counts how the atoms share the space.", "Our own script averages the atoms' charges, and gives any maximum of the density on a bond between two like atoms of a non-metal or metalloid to those atoms.", "Electrons between the atoms, as in an electride, count as an atom's unless the density has a maximum there.", "The values leave out spin–orbit coupling.", "The remaining notes are on the crystal's structure and ground state.", "Er is calculated as trivalent, with its 4f electrons held in the core, so their moment and levels are left out. Its PAW file is pslibrary's, regenerated with an added f projector that was set by agreement with VASP."], "structure": {"cell": {"a": 5.802, "c": 51.487}, "sites": [["Er", "6c", 0, 0, 0.0899], ["Nb", "18h", 0.1612, 0.8388, 0.4735], ["Nb", "18h", 0.1664, 0.8336, 0.2866], ["Sn", "6c", 0, 0, 0.0301], ["Sn", "6c", 0, 0, 0.1476], ["Sn", "6c", 0, 0, 0.2399], ["Sn", "6c", 0, 0, 0.3333], ["Sn", "6c", 0, 0, 0.4261]], "relaxed_in": "r²SCAN", "starting_structure": "a measured one from the Crystallography Open Database"}, "values": {"mean_charges_e": {"Er": 1.53, "Nb": 0.46, "Sn": -0.86}, "charges_of_unlike_sites_e": {"Sn1": -0.69, "Sn2": -1.13, "Sn3": -1.0, "Sn4": -0.49, "Sn5": -0.98}, "mean_basin_volumes_Å3": {"Er": 17.2, "Nb": 17.6, "Sn": 25.5}}, "ground_state": {"method": "r²SCAN", "program": "our DFT code", "energy_above_hull_meV_per_atom": 0, "magnetic_order_without_4f_moments": "none"}, "run_times": {"this_property": ["Our DFT code, r²SCAN single point with Bader charges (24 atoms, 196 k-points): 20 s on 16 vCPUs (AMD EPYC)."]}}